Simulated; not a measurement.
{"formula": "TbSnGe", "space_group": "Cmcm", "property": "vacancy", "of": {"defect": "Sn vacancy", "charge": 0}, "method": {"name": "r²SCAN supercell, relaxed in a fixed cell", "program": "our DFT code", "known_error": "In 25 pure metals the vacancy's energy was 0.3 eV from the measured one on average and up to 1.1 eV off; no alloy or metallic compound was checked, and of magnetic compounds only two oxides, whose O vacancies were 0.3 and 0.9 eV too high."}, "notes": ["It is in a supercell of 54 atoms that repeats every 10.5 Å.", "Its cell was run without spin, so no moment was looked for.", "The 4f electrons of Tb are held in the core, so their moments are left out, and their number can't change beside a vacancy.", "In the compound the chemical potential of Sn is at most its element's, and wherever it is lower, the vacancy costs less by as much.", "The values leave out spin–orbit coupling.", "The remaining notes are on the crystal's structure and ground state.", "Tb is calculated as trivalent, with its 4f electrons held in the core, so their moment and levels are left out. Its PAW file is pslibrary's, regenerated with an added f projector that was set by agreement with VASP.", "The ground state's values with spin–orbit coupling are our DFT code's without it, plus the changes that VASP finds in r²SCAN, since our DFT code can't add it with our PAW files that hold 4f electrons in the core."], "caution": "Some of these results are doubtful; see the notes after them.", "structure": {"cell": {"a": 4.249, "b": 16.724, "c": 4.033}, "sites": [["Tb", "4c", 0, 0.0959, 0.25], ["Sn", "4c", 0, 0.7441, 0.25], ["Ge", "4c", 0, 0.4503, 0.25]], "relaxed_in": "r²SCAN", "starting_structure": "a calculated one from the Materials Project"}, "values": {"formation_energy_with_its_atom_put_in_its_element_eV": 1.0, "the_same_with_no_atom_moved_eV": 1.22, "element_as": "grey Sn (space group Fd-3m)", "change_of_net_moment_without_4f_moments_muB": null}, "ground_state": {"method": "r²SCAN", "program": "our DFT code", "energy_above_hull_meV_per_atom": 0, "magnetic_order_without_4f_moments": "none"}, "notes_on_the_results": {"notes": ["The energy with no atom moved is rough, since it adds the gain by relaxing as found on the relaxation's coarser k-points.", "Relaxing moves the nearest atoms: 4 Sn by 0.20 Å inwards; 4 Tb by 0.05 Å outwards on average.", "The final run's finer k-points lowered the vacancy's energy by 0.13 eV, which is included. A learned potential (PET-OMat) gave DFT its first guess, and found no other low minimum by pushing the atoms around this vacancy."]}, "run_times": {"this_property": ["The learned potential PET-OMat, relaxations of a supercell with a vacancy (53 atoms, 1 defect position): 30 s on 16 vCPUs (AMD EPYC).", "Our DFT code, r²SCAN relaxation in a fixed cell, 2 runs (16 k-points, 5 steps): 38 s (54 atoms) and 44 s (53 atoms) on 16 vCPUs (AMD EPYC).", "Our DFT code, r²SCAN single point, 2 runs (6 atoms): 9 s (144 k-points) and 24 s (1,152 k-points) on 4 vCPUs (AMD EPYC).", "Our DFT code, r²SCAN single point, 2 runs (53 atoms): 25 s (16 k-points) and 2.2 min (128 k-points) on 16 vCPUs (AMD EPYC).", "Together these used 74 vCPU-minutes.", "Its runs, timed or not, include those on the perfect crystal, but not any shared ones behind its element's energy."]}}